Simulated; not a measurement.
{"formula": "HoZrSb", "space_group": "I4/mmm", "property": "surface energy and work function", "of": {"face": "(0 0 1)", "termination": "Ho, with Sb at 0.70 Å beneath it as cut"}, "method": {"name": "r²SCAN+rVV10 on a slab", "program": "our DFT code", "known_error": "In our r²SCAN tests, work functions were 0.2 eV too low on average and up to 0.7 (37 faces of 16 crystals), and five elements' mean surface energies within 21% of measurement; compounds' are untested."}, "notes": ["Those differ slightly, which adds to the error of any difference between the runs, and can by itself fail a check.", "The surface stress is rough: in our test on one face of a metal, it went from 0.8 to 1.9 N/m with the mesh and the thickness.", "The cut breaks 22.3 Ho–Ho (3.85 Å) and 11.1 Ho–Sb (3.12 Å) bonds per nm², for the two new faces together.", "The slab is bare and stoichiometric. A learned potential (PET-OMat) chose its cut and starting positions, from which r²SCAN+rVV10 relaxed it. A reconstruction may have been missed, and no other thickness was tried.", "The values leave out spin–orbit coupling.", "The remaining notes are on the crystal's structure and ground state.", "Ho is calculated as trivalent, with its 4f electrons held in the core, so their moment and levels are left out. Its PAW file is pslibrary's, regenerated with an added f projector that was set by agreement with VASP.", "The ground state's values with spin–orbit coupling are our DFT code's without it, plus the changes that VASP finds in r²SCAN, since our DFT code can't add it with our PAW files that hold 4f electrons in the core."], "caution": "The crystal's structure or ground state is in some doubt; see the notes after the results.", "structure": {"cell": {"a": 4.24, "c": 16.494}, "sites": [["Ho", "4e", 0, 0, 0.1766], ["Zr", "4c", 0, 0.5, 0], ["Sb", "4e", 0, 0, 0.366]], "relaxed_in": "r²SCAN+rVV10", "starting_structure": "a calculated one from the Materials Project", "slab": {"atoms": 12, "thickness_A": 16.5, "surface_cell": {"a": 4.24, "b": 4.24, "gamma": 90.0}}}, "values": {"surface_energy_J_per_m2": 1.08, "work_function_eV": 2.6, "tensile_surface_stress_averaged_over_directions_N_per_m": -0.8, "outer_atoms_move_out_from_slab_middle_A": {"Ho": -0.2}}, "ground_state": {"method": "r²SCAN+rVV10", "program": "our DFT code", "energy_above_hull_meV_per_atom": 0, "magnetic_order_without_4f_moments": "ferromagnetic", "kind_of_order_is_decided_in_this_method": false}, "notes_on_the_results": {"notes": ["The slab loses the crystal's weak moments, of up to 0.04 μB, so its energy is counted from the crystal without them. A run of one of its faces passed through a lower state, so a slab with moments may be lower.", "The remaining notes are on the crystal's structure and ground state.", "The magnetic order is undecided, since the lowest states are too close to rank with confidence. DFT often gives a metal weak moments, outside its 4f shells, that the real one lacks, so this one's may not be real. In the real crystal, ordered 4f spins can induce such weak moments, and set their order."]}, "run_times": {"this_property": ["The learned potential PET-OMat, first guess at the structure, which DFT may not use (6 atoms): 12 s on 4 vCPUs (AMD EPYC).", "The learned potential PET-OMat, screening and relaxations of candidate slabs, 3 runs (at most 96 atoms): from 37 s (1 face) to 2.4 min (12 faces) on 16 vCPUs (AMD EPYC), summing to 3.6 min.", "Our DFT code, r²SCAN+rVV10 relaxation in a fixed cell (12 atoms, 81 k-points, spin-polarised, cell with vacuum, 4 steps): 62 s on 4 vCPUs (Intel Xeon 6975P-C).", "Our DFT code, r²SCAN+rVV10 relaxation in a fixed cell (12 atoms, 81 k-points, spin-polarised, cell with vacuum, 4 steps): 5 s on one H100 GPU.", "Our DFT code, r²SCAN+rVV10 single point, 4 runs: from 41 s (12 atoms, 169 k-points, cell with vacuum) to 3.9 min (6 atoms, 1,352 k-points, spin-polarised) on 4 vCPUs, summing to 7.5 min.", "Our DFT code, r²SCAN+rVV10 relaxation in a fixed cell, 3 runs (spin-polarised, cell with vacuum): from 18 min (18 atoms, 45 k-points, 4 steps) to 39 min (24 atoms, 36 k-points, 5 steps) on 16 vCPUs (AMD EPYC), summing to 90 min.", "Our DFT code, r²SCAN+rVV10 relaxation in a fixed cell (36 atoms, 27 k-points, spin-polarised, cell with vacuum, 9 steps): 97 min on 32 vCPUs (AMD EPYC).", "Our DFT code, r²SCAN+rVV10 single point, 13 runs (spin-polarised): from 2.1 min (6 atoms, 1,560 k-points) to 13 min (36 atoms, 52 k-points, cell with vacuum) on 16 vCPUs, summing to 68 min.", "Our DFT code, r²SCAN+rVV10 relaxation in a fixed cell, with its SCF unconverged (36 atoms, 27 k-points, spin-polarised, cell with vacuum): 20 min on 16 vCPUs (AMD EPYC).", "Our DFT code, r²SCAN+rVV10 relaxation in a fixed cell (48 atoms, 18 k-points, spin-polarised, cell with vacuum, 6 steps): 4.5 min on 16 vCPUs (AMD EPYC).", "Together these used 102 vCPU-hours and 5 s of an H100.", "These runs were for 6 cuts of its faces together."]}}